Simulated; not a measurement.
{"formula": "Cu3SbSe4", "space_group": "I-42m", "property": "an insulator's gap by self-consistent GW, with excitons in the screening", "method": {"name": "QSGW with the vertex, starting from the crystal as relaxed in HSE06", "program": "Our DFT code; VASP 6.6.1", "in_general": "Quasiparticle self-consistent GW, with a vertex that adds the attraction between electrons and holes to its screening, and so removes most of plain QSGW's excess. A like method missed measured gaps by 0.3 eV on average over 101 crystals (Großmann and colleagues, 2025). Spin–orbit coupling and phonons, which both narrow gaps, are left out. Our DFT code calculates the first step and VASP the further cycles. Our own scripts extrapolate the first step in plane waves and k-points, add the cycles' change, corrected for their coarse mesh, and interpolate onto denser bands."}, "structure": {"cell": {"a": 5.689, "c": 11.341}, "sites": [["Cu", "2a", 0, 0, 0], ["Cu", "4d", 0, 0.5, 0.25], ["Sb", "2b", 0, 0, 0.5], ["Se", "8i", 0.2432, 0.2432, 0.1306]], "relaxed_in": "HSE06", "starting_structure": "a measured one from the Crystallography Open Database"}, "values": {"band_gap_by_QSGW_with_the_vertex_in_eV": null, "least_direct_gap_by_QSGW_with_the_vertex_in_eV": null}, "notes_on_the_results": {"notes": ["QSGW with the vertex: no result. With the vertex the cycles or their screening don't settle, or the gap closes, on 16 k-points. It counts as no value, but in a run on 16 k-points, with no correction, the gap in successive cycles was 0.40, 0.37, 0.38, 0.37, 0.38, 0.37 eV. In the last three the vertex multiplied ε∞ by 0.78, 0.76, 0.78, whereas a sound run has a steady factor of between 1 and 1.5. So coarse a mesh may be the cause.", "Plain QSGW, by VASP on top of our DFT code's G₀W₀ and without spin–orbit coupling or phonons, does give a gap. Between the two edge states HSE06 gives a gap of 0.28 eV, one step of GW from it gives 0.06 and QSGW gives 0.33. The last figure's numerical error is about ±0.21 eV. Spin–orbit coupling on Sb can narrow the gap by tenths of an eV or more where its p or d states form a band edge, above all a degenerate one."]}, "run_times": {"this_calculation": ["Our DFT code, HSE06 ground state for G₀W₀, with its SCF unconverged, 3 runs (8 atoms): from 22 s (4 k-points) to 76 s (32 k-points) on 4 vCPUs (Intel Xeon), summing to 2.7 min.", "Our DFT code, HSE06 ground state for G₀W₀, with its SCF unconverged, 3 runs (8 atoms, 16 k-points): 20 to 73 s each on 16 vCPUs, summing to 2.3 min.", "Our DFT code, G₀W₀@HSE06 quasiparticle energies with their ground state, 2 runs (8 atoms, 485 bands, 100 eV screening cutoff): 5.8 min (16 k-points) and 18 min (32 k-points) on 4 vCPUs (Intel Xeon).", "Our DFT code, G₀W₀@HSE06 quasiparticle energies with their ground state, 4 runs (8 atoms): from 3.1 min (16 k-points, 519 bands, 105 eV screening cutoff) to 2.0 h (16 k-points, 1,818 bands, 260 eV screening cutoff) on 16 vCPUs, summing to 2.7 h.", "Our DFT code, HSE06 ground state for G₀W₀, unfinished (8 atoms, 4 k-points): 44 s on 4 vCPUs (Intel Xeon).", "Our DFT code, r²SCAN single point with band energies, 2 runs (8 atoms, 245 k-points): 15 s (bands at 1 k-point) and 32 s (bands at 12 k-points) on 4 vCPUs."]}}